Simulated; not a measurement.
{"formula": "ZnS2", "space_group": "Pa-3", "property": "spin–orbit splittings at the band edges", "method": {"name": "r²SCAN with spin–orbit coupling", "program": "dft", "known_error": "In our tests on 11 semiconductors with no atom heavier than tellurium, r²SCAN's split-off energies were typically 5% under the measured ones (in Carrier and Wei, arXiv:cond-mat/0403409), while its gaps are usually too narrow, and its spin splittings have had only one test against measurement (Sakano et al., arXiv:1205.3005)."}, "notes": ["The bands, and so the gap, were made self-consistent with spin–orbit coupling, with no atom moved.", "The crystal has an inversion, which with time reversal keeps every level twofold, so no band's spins are split.", "Coordinates of k are in the reciprocal axes of the conventional cell.", "The remaining notes are on the crystal's structure and ground state.", "The gap in r²SCAN is typically 20 to 30% too narrow, by our tests."], "values": {"r²SCAN_gap_without_the_coupling_eV": 1.81, "r²SCAN_gap_with_the_coupling_eV": 1.81, "valence_top_at": "Γ", "conduction_bottom_at": "near k = (0.24, 0.24, 0.24)", "valence_spin_splitting_meV": 0, "valence_spin_splitting_coefficient_α_eV_Å": 0, "conduction_spin_splitting_meV": 0, "conduction_spin_splitting_coefficient_α_eV_Å": 0}, "measured": ["Measured: band gap 2.7 eV."], "structure": {"cell": {"a": 5.949}, "sites": [["Zn", "4a", 0, 0, 0], ["S", "8c", 0.3994, 0.3994, 0.3994]], "relaxed_in": "r²SCAN", "starting_structure": "a calculated one from the Materials Project"}, "ground_state": {"method": "r²SCAN", "program": "dft", "energy_above_hull_meV_per_atom": 145, "magnetic_order": "none"}, "notes_on_the_results": {"notes": ["Without the coupling, neither edge is a threefold level that lies clear of the other bands, so no split-off energy is given."]}, "run_times": {"this_property": ["r²SCAN+SOC single point with band energies (12 atoms, 54 k-points, with a search for the band edges over many further k-points): 7 s on 16 vCPUs (AMD EPYC)."]}}